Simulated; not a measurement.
{"formula": "NiCu15", "space_group": "P-6m2", "property": "plasma frequency and Fermi velocity", "method": {"name": "r²SCAN", "program": "The DFT code and BoltzTraP2 26.3.1", "known_error": "In our tests on 28 metals, its plasma frequencies missed the measured ones by 13% in the median and were mostly too high, most of all in the magnets Fe and FeSn, at 1.7 and 2.6 times the measured."}, "notes": ["BoltzTraP2 interpolated the bands from 1524 irreducible k-points. The sums over the Fermi surface are at 300 K, without spin–orbit coupling. The plasma frequency is Drude's, unscreened. All electrons are taken to have one mean free path λ, which isn't calculated. Correlations that make electrons heavier are left out."], "structure": {"cell": {"a": 5.042, "c": 8.27}, "sites": [["Ni", "1a", 0, 0, 0], ["Cu", "1b", 0, 0, 0.5], ["Cu", "2h", "1/3", "2/3", 0.2501], ["Cu", "3j", 0.5, 0.5, 0], ["Cu", "3k", 0.5003, 0.4997, 0.5], ["Cu", "6n", 0.8341, 0.1659, 0.2489]], "relaxed_in": "r²SCAN", "starting_structure": "a calculated one from the Alexandria database"}, "values": {"plasma_frequency_eV": 6.35, "rms_fermi_velocity_1e5_m_per_s": 7.17, "resistivity_times_mean_free_path_1e-16_ohm_m2": 9.73, "lowest_plasma_frequency_eV": 5.69, "highest_plasma_frequency_eV": 7.49, "resistivity_times_mean_free_path_along_best_axis_1e-16_ohm_m2": 7.43, "resistivity_times_mean_free_path_along_worst_axis_1e-16_ohm_m2": 11.5}, "ground_state": {"method": "r²SCAN", "program": "dft", "energy_above_hull_meV_per_atom": 16, "magnetic_order": "none"}, "notes_on_the_results": {"notes": ["The plasma frequency is 5.69 eV in the ab plane and 7.49 along c, with a root mean square of 6.35. On their own k-mesh, these sums have 0.34 states per eV and atom at the Fermi level.", "The resistivity times λ is 11.5 × 10⁻¹⁶ Ω m² in the ab plane and 7.43 along c, with a harmonic mean of 9.73."]}, "run_times": {"this_property": ["r²SCAN single point with band energies, 13 runs (16 atoms, 320 k-points): from 11 s (bands at 48 k-points) to 2.3 min (bands at 381 k-points) on 16 vCPUs, summing to 14 min.", "BoltzTraP2, band interpolation and Boltzmann transport, 5 runs (16 atoms): from 10 s (7 bands, 48 irreducible k-points) to 26 s (8 bands, 1,524 irreducible k-points) on 4 vCPUs (AMD EPYC), summing to 73 s.", "Together these used 3.7 vCPU-hours."]}}